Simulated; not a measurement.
{"formula": "Ag3Au4Al2", "space_group": "C2/m", "property": "Mössbauer parameters", "of": {"nucleus": "197Au"}, "method": {"name": "r²SCAN", "program": "dft", "known_error": "Those of linear gold(I) were 11 to 38% too small, and those of square-planar gold(III) up to 1.9 mm/s off, most of all where the measured one is near zero."}, "notes": ["Spin–orbit coupling is left out, which can move the gradients at and beside Au. In our tests it moved some heavy elements' by next to nothing, and Bi's in Bi₂Se₃ by over half.", "The line was fitted to shifts from −1.47 to +2.45 mm/s, so one outside that range may be further off."], "caution": "Some of these results are doubtful; see the notes after them.", "values": {"sites": {"Au1": {"isomer_shift_mm_per_s": null, "quadrupole_splitting_mm_per_s": -1.21, "Vzz_1e21_V_per_m2": -11.4, "asymmetry": 0.04, "Vzz_axis": "along c (along its bonds to Ag and Au)"}, "Au2": {"isomer_shift_mm_per_s": null, "quadrupole_splitting_mm_per_s": 0.33, "Vzz_1e21_V_per_m2": 3.14, "asymmetry": 0.07, "Vzz_axis": "along c (along its bonds to Ag and Al)"}}}, "structure": {"cell": {"a": 7.861, "b": 4.506, "c": 8.541, "beta": 90.05}, "sites": [["Ag", "2a", 0, 0, 0], ["Ag", "4i", 0.3338, 0, 0.4821], ["Au", "4i", 0.001, 0, 0.3285], ["Au", "4i", 0.3328, 0, 0.1441], ["Al", "4i", 0.3347, 0, 0.8097]], "relaxed_in": "r²SCAN", "starting_structure": "a calculated one from the Alexandria database"}, "ground_state": {"method": "r²SCAN", "program": "dft", "energy_above_hull_meV_per_atom": 52, "magnetic_order": "none"}, "notes_on_the_results": {"notes": ["The parameters are for atoms at rest. Velocities are for the γ ray of 77.3 keV. The splitting has the sign of eQVzz, for the ground level's tabulated quadrupole moment Q of +547 mb (Stone, IAEA, INDC(NDS)-0833, 2021). A site's number counts its element's sites in the structure's order.", "At Au1 the isomer shift comes out as +0.40 mm/s.", "At Au2 the isomer shift comes out as +2.91 mm/s.", "At Au2, a coarser mesh of k-points changes the quadrupole splitting by 0.02 mm/s.", "By Löwdin's projections in the DFT code, Au1's d orbitals hold 9.73 electrons, and dxy + dx²−y² − (dxz + dyz)/2 − dz² is −0.02, with z along the axis of Vzz; Au2's d orbitals hold 9.66 electrons, and dxy + dx²−y² − (dxz + dyz)/2 − dz² is −0.05, with z along the axis of Vzz. These counts move charge from anions to cations, so they compare only between sites with like neighbours, and to about 0.03 electron. A positive imbalance makes Vzz more positive, but uneven p orbitals, which aren't counted, often outweigh it.", "The isomer shift is against a source in Pt, from the density at the nucleus by a straight line that is fitted to the measured shifts of 12 sites. It misses those by nearly a fifth of their range, so the shift isn't given as a value.", "The remaining notes are on the crystal's structure and ground state.", "The crystal's structure is within 0.1 Å of space group P-3m1."]}, "run_times": {"this_property": ["r²SCAN single point with electric field gradients (9 atoms, 2,592 k-points): 35 s on 16 vCPUs (Intel Xeon).", "r²SCAN single point with electric field gradients on a coarser k-mesh as a check (9 atoms, 1,200 k-points): 53 s on 4 vCPUs (Intel Xeon).", "r²SCAN single point (9 atoms, 576 k-points): 25 s on 16 vCPUs (Intel Xeon).", "Together these used 20 vCPU-minutes."]}}